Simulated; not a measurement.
{"material": "amorphous C₈₉Si₁₁ at 3.020 g/cm³", "nominal_atomic_percent": {"C": 89.0, "Si": 11.0}, "how_its_cells_were_made": "Learned potentials (NEPs) cooled 6 melts of about 100 atoms (starting temperature 4800 to 5500 K) at 42 to 190 K/ps, at the stated density. Of several coolings of each, the amorphous one of lowest energy was annealed by the learned potential PET-MAD. The amorphous ones were 4 from NEP89. VASP, in r²SCAN+rVV10 without spin, then relaxed each glass's atoms at 0 K. Springs hindered gas molecules from forming while it was hot. The density is an input. So fast a quench leaves far more dangling bonds than a real film has, and the composition may really crystallise or unmix.", "cell": "Number 3 of 4. One cell's values scatter about the glass's.", "atoms_in_the_cell": {"C": 89, "Si": 11}, "structure": {"method": "A learned potential's quench, last relaxed in r²SCAN+rVV10 by our DFT code.", "cubic_cell_side_angstrom": 9.116, "positions_angstrom": {"C": [[9.11, 7.32, 8.08], [3.77, 5.83, 0.72], [4.25, 1.56, 5.5], [8.22, 8.25, 7.22], [4.06, 1.52, 0.72], [6.55, 4.53, 8.49], [3.15, 0.13, 3.15], [3.34, 2.5, 6.18], [0.69, 8.13, 4.44], [1.55, 1.67, 0.22], [6.62, 5.92, 5.67], [6.63, 1.93, 0.03], [4.94, 0.72, 1.5], [8.19, 3.05, 4.94], [2.5, 0.46, 7.49], [8.11, 1.69, 5.53], [0.72, 2.92, 7.31], [0.02, 6.7, 1.37], [5.76, 3.27, 4.78], [0.11, 4.06, 5.06], [3.04, 6.15, 6.68], [5.7, 7.96, 4.69], [7.09, 3.45, 4.16], [6.75, 1.01, 5.06], [7.04, 3.03, 2.75], [4.25, 6.49, 6.03], [4.6, 3.03, 0.41], [1.79, 6.67, 6.43], [5.5, 1.88, 5.07], [7.14, 5.31, 1.75], [1.05, 4.75, 0.27], [5.03, 6.59, 0.9], [4.31, 7.56, 5.0], [6.38, 0.96, 1.28], [8.13, 6.77, 0.1], [1.51, 7.92, 5.7], [7.78, 8.13, 5.84], [6.44, 8.8, 5.75], [1.24, 0.49, 8.38], [2.35, 1.16, 2.45], [5.47, 5.8, 6.44], [2.22, 4.03, 8.87], [7.61, 7.03, 3.56], [1.26, 5.98, 0.92], [4.32, 1.96, 8.44], [2.77, 4.11, 4.34], [6.68, 7.74, 2.49], [5.3, 4.84, 7.57], [0.51, 8.11, 1.44], [6.64, 0.76, 3.61], [6.38, 6.58, 4.39], [5.89, 0.04, 7.36], [7.19, 8.7, 1.36], [8.4, 5.93, 2.67], [6.1, 3.35, 0.45], [7.49, 3.97, 7.38], [1.11, 1.76, 3.03], [2.48, 3.44, 5.6], [0.52, 6.3, 7.07], [6.98, 7.88, 0.11], [5.8, 8.67, 3.35], [2.53, 6.61, 0.65], [5.7, 1.62, 7.88], [1.13, 3.56, 6.07], [3.05, 1.96, 7.55], [5.51, 7.48, 9.1], [5.95, 6.38, 2.06], [4.02, 6.6, 3.89], [3.4, 8.51, 8.2], [8.58, 3.34, 8.15], [1.94, 5.32, 3.95], [8.85, 4.4, 0.05], [4.8, 8.31, 8.12], [8.6, 9.08, 1.56], [8.4, 7.76, 4.62], [0.49, 4.88, 3.66], [7.12, 8.62, 7.98], [7.62, 5.33, 0.26], [6.67, 3.88, 1.75], [4.55, 0.01, 2.58], [5.3, 5.96, 3.43], [6.82, 1.63, 2.58], [8.07, 2.04, 8.87], [2.48, 7.79, 9.03], [1.92, 0.13, 6.09], [1.89, 2.71, 8.27], [1.09, 8.24, 8.95], [2.67, 1.46, 1.14], [2.66, 6.38, 3.51]], "Si": [[1.65, 3.55, 2.87], [5.9, 3.25, 6.72], [8.88, 1.21, 7.39], [3.41, 4.07, 1.32], [1.79, 7.91, 2.91], [0.62, 0.93, 4.67], [0.02, 1.68, 1.29], [8.25, 5.27, 6.28], [4.54, 4.17, 3.61], [3.42, 0.05, 4.99], [3.54, 5.08, 8.11]]}}, "density": {"method": "It's an input.", "g_per_cm3": 3.02}, "pressure": {"method": "The static pressure at that density, in r²SCAN+rVV10 by our DFT code.", "known_error": "It was within 1.5 GPa of VASP's in 19 films. It depends on the quench, and isn't a prediction of a deposited film's stress.", "gpa": 2.7}, "thermal_conductivity": {"method": "Calculated by the harmonic theory of Allen and Feldman, in r²SCAN+rVV10 without spin, by our plane-wave PAW DFT code. That relaxed the cell's atoms again at its volume, to 0.003 eV/Å, and found its force constants by perturbation theory, at 500 eV and the k-point (¼, ¼, ¼). They were interpolated to 4×4×4 wavevectors. The long-ranged forces of the Born charges are left out in this cell, where the filled and empty levels at that k-point, which may be a defect's, lie within 0.5 eV, and the levels there are smeared by 0.05 eV. A mode's diffusivity sums its couplings to the others by the heat flux, and we gave that sum's delta function a Gaussian's standard deviation of 2.6 meV, which is four spacings of the lower half of the modes. The modes have Bose–Einstein statistics, and the structure is frozen at every temperature. Anharmonicity, the long free paths of sound waves, any electrons' heat and a film's interfaces are left out.", "known_error": "It failed its check, and can read far too low. For 17 films of silicon nitride, silicon and carbon at room temperature, it gave a median 0.7 of the measured value, and 0.4 to 1.0 for eight in ten. It told them apart no better than one constant does. Hydrogenated silicon came out at a third of the measured value, and a bulk diamond-like carbon at under a tenth. Three carbon films read 0.8 to 1.5 at room temperature, and 0.4 to 0.9 at 100 K.", "cautions": ["Some of these results are doubtful; see the notes after them."], "at_300_k_w_per_m_k": 1.64, "along_x_y_and_z_at_300_k_w_per_m_k": [2.0, 1.43, 1.48], "by_temperature_w_per_m_k": {"100 K": 0.451, "150 K": 0.802, "200 K": 1.13, "250 K": 1.41, "300 K": 1.64, "400 K": 1.97, "500 K": 2.18, "600 K": 2.32}, "notes_on_the_results": {"cautions": ["In this cell, halving or doubling the Gaussian changes the value at 300 K by 13%.", "In this cell, halving or doubling the Gaussian changes the value at 100 K by 37%."]}}, "notes_on_the_results": {"remarks": ["2 of the 6 melts ended with crystallites or stacked layers, and are left out."]}, "run_times": ["r²SCAN+rVV10 relaxation, perturbation theory and Allen–Feldman sums in our DFT code (100 atoms): 284 s on 16 vCPUs (AMD EPYC)."]}